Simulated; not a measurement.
{"formula": "CrNi14Rh", "space_group": "Amm2", "property": "relaxed structure and formation energy", "method": {"name": "r²SCAN", "program": "dft", "known_error": "On magnetic metals in our tests, it missed measured formation enthalpies by 0.08 eV per atom and volumes by 2% on average. Its competing phases and elements may have used any of our builds. Put on one zero, their energies agreed within 0.13 meV per atom in nine of ten, but about one magnetic run in fifty ended in another state."}, "notes": ["A learned potential took the relaxation's first steps, and DFT finished it. No distortion of lower symmetry was looked for, except any that an order of spins or orbitals brings, so the crystal may be unstable against one.", "The hull is built from a list of measured and predicted phases of these elements, in the same method. Most of those were relaxed by a learned potential and then loosely by DFT, which in a few left the potential's cell as it was.", "In our tests the cohesive energies of 22 transition metals missed by 0.4 eV per atom on average, and a compound carries its elements' errors in proportion.", "The states at the Fermi level are averaged over about 0.1 eV.", "A label such as Ni1 counts that element's sites, in the structure's order.", "The formation energy is relative to antiferromagnetic bcc Cr, ferromagnetic fcc Ni and fcc Rh.", "Our list of phases has no other structure of this formula, so none was compared.", "r²SCAN puts the magnetic metals Cr, Fe and Co too low in energy beside many of their compounds, so one that has been made can seem unstable, most of all where that element is among its competing phases. In our tests, the formation energies of CoSb, Co₂P, Zr₂Co, HfCo₂, FeGe, FeSi and Cr₃Si lay about 0.1 to 0.2 eV per atom above measured ones, but those of Pt's alloys with Cr or Fe (CrPt₃, FePt, FePt₃ and Fe₃Pt) lay about as far below.", "r²SCAN can give a metal moments that are too large, or that the real one lacks, and can choose the wrong order."], "caution": "Some of these results are doubtful; see the notes after them.", "values": {"formation_energy_eV_per_atom": 0.035, "energy_above_hull_meV_per_atom": 54, "cohesive_energy_eV_per_atom": 4.59, "band_gap_eV": 0.0, "states_at_fermi_level_per_eV_per_atom": 1.14, "unenhanced_sommerfeld_coefficient_mJ_per_K2_per_mol_of_atoms": 2.69, "density_g_per_cm3": 9.26, "volume_Å3_per_atom": 10.94, "magnetic_order": "ferromagnetic", "kind_of_order_is_decided_in_this_method": false, "net_moment_μB_per_formula_unit": 13.03, "dimensions_of_bonding": 3, "is_polar": true, "nearest_neighbours_Å": {"Ni–Ni": 2.45, "Cr–Ni": 2.48, "Cr–Rh": 2.48}, "neighbours": {"Cr": "10 Ni at 2.48 to 2.53 Å and 2 Rh at 2.48 Å [anticuboctahedron]", "Ni1, Ni2 and Ni6": "12 Ni at 2.45 to 2.50 Å [anticuboctahedron]", "Ni3": "11 Ni (5 at 2.48, 4 at 2.49 and 2 at 2.51 Å) and 1 Cr at 2.53 Å [cuboctahedron]", "Ni4": "11 Ni (3 at 2.47, 4 at 2.48 and 4 at 2.51 Å) and 1 Rh at 2.53 Å [cuboctahedron]", "Ni5": "8 Ni at 2.47 to 2.54 Å, 2 Cr at 2.48 and 2.51 Å and 2 Rh at 2.49 Å [anticuboctahedron]", "Ni7": "10 Ni at 2.45 to 2.54 Å, 1 Cr at 2.52 Å and 1 Rh at 2.54 Å [cuboctahedron]", "Rh": "2 Cr at 2.48 Å and 10 Ni (4 at 2.49, 2 at 2.53 and 4 at 2.54 Å) [anticuboctahedron]"}, "lowest_mixture_of_other_formulas": [{"formula": "Ni", "share_of_atoms": 0.875}, {"formula": "CrRh", "space_group": "P4/mmm", "share_of_atoms": 0.125, "formation_energy_eV_per_atom": -0.15, "structure_is_by_analogy": true}], "energy_above_that_mixture_meV_per_atom": 54}, "structure": {"cell": {"a": 8.163, "b": 4.962, "c": 8.647}, "sites": [["Cr", "2a", 0, 0, 0], ["Ni", "2b", 0.5, 0, 0.1644], ["Ni", "2b", 0.5, 0, 0.6644], ["Ni", "4c", 0.2529, 0, 0.8306], ["Ni", "4c", 0.2529, 0, 0.3289], ["Ni", "4d", 0, 0.2506, 0.2477], ["Ni", "4e", 0.5, 0.2511, 0.9134], ["Ni", "8f", 0.2558, 0.248, 0.0811], ["Rh", "2a", 0, 0, 0.4973]], "relaxed_in": "r²SCAN", "before_relaxation": {"source": "a calculated one from the Alexandria database", "space_group": "Amm2", "cell": {"a": 8.214, "b": 5.007, "c": 8.732}, "sites": [["Cr", "2a", 0, 0, 0], ["Ni", "2b", 0.5, 0, 0.1659], ["Ni", "2b", 0.5, 0, 0.6671], ["Ni", "4c", 0.2494, 0, 0.8335], ["Ni", "4c", 0.2538, 0, 0.3315], ["Ni", "4d", 0, 0.2498, 0.2488], ["Ni", "4e", 0.5, 0.2491, 0.9166], ["Ni", "8f", 0.2532, 0.2474, 0.0834], ["Rh", "2a", 0, 0, 0.499]]}}, "notes_on_the_results": {"notes": ["The magnetic order is undecided, since the lowest states are too close to rank with confidence."]}, "run_times": {"relaxation_and_ground_state": ["The learned potential PET-OMat, first guess at the structure, which DFT may not use (16 atoms): 8 s on 4 vCPUs (AMD EPYC).", "r²SCAN single point, 2 runs (16 atoms): 49 s (48 k-points, spin-polarised) and 72 s (256 k-points, light settings) on 4 vCPUs (Intel Xeon).", "r²SCAN single point, 13 runs (spin-polarised): from 25 s (16 atoms, 256 k-points, light settings) to 7.1 min (32 atoms, 480 k-points) on 16 vCPUs (Intel Xeon), summing to 32 min.", "r²SCAN relaxation, 4 runs (spin-polarised): from 70 s (16 atoms, 256 k-points, 4 steps) to 6.1 min (32 atoms, 128 k-points, 5 steps) on 16 vCPUs (Intel Xeon), summing to 14 min.", "r²SCAN single point, 4 runs (32 atoms, 128 k-points, spin-polarised, light settings): 2.6 to 22 min each on 16 vCPUs (Intel Xeon), summing to 35 min.", "r²SCAN single point with band energies (16 atoms, 1,296 k-points, bands at 223 k-points, spin-polarised): 2.8 min on 16 vCPUs (Intel Xeon).", "Together these used 23 vCPU-hours."]}}